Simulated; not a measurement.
{"formula": "SrCu2GeS4", "space_group": "P3_221", "property": "point defect", "of": {"defect": "Cr on Cu's site"}, "method": {"name": "HSE06 supercell at one k-point, with the atoms held where r²SCAN left them after a search in PBEsol, and corrected for its size", "program": "VASP 6.6.1, with our DFT code for the band gap and the permittivities, and pydefect 0.10.1 for the correction", "known_error": "Twelve levels of V to Ni in five semiconductors, none an oxide or halide, lay 0.2 eV too near the valence band on average and up to 0.75."}, "notes": ["Where Cr has a partly filled d or f shell, its levels are less sure, since its structures and spins come from semilocal functionals, and a hybrid too can misplace such a shell.", "Only the nearest neighbours are listed, so longer bonds may be left out.", "The remaining notes are on the crystal's structure and ground state.", "r²SCAN puts Cu's and Ag's filled d levels too high, so such a compound's gap is typically 0.6 to 1.1 eV too narrow, and can close."], "values": {"host_band_gap_eV": 2.39, "stable_charges": [1, 0], "transition_levels": [{"charges": "+1/0", "above_valence_band_eV": 1.06, "below_conduction_band_eV": 1.33}]}, "structure": {"cell": {"a": 6.138, "c": 15.208}, "sites": [["Sr", "3a", 0.4454, 0, "2/3"], ["Cu", "6c", 0.0752, 0.4237, 0.5782], ["Ge", "3b", 0.2854, 0, "1/6"], ["S", "6c", 0.0371, 0.5277, 0.948], ["S", "6c", 0.1022, 0.7674, 0.5022]], "relaxed_in": "r²SCAN", "starting_structure": "a measured one from the Crystallography Open Database"}, "ground_state": {"method": "r²SCAN", "program": "our DFT code", "energy_above_hull_meV_per_atom": 0, "magnetic_order": "none"}, "notes_on_the_results": {"notes": ["Charges from +3 to −3 were calculated, in a supercell of 72 atoms whose images lie 10.6 Å apart. There, at one mean-value k-point, away from Γ, VASP relaxed 44 defect structures with PBEsol, and then, with r²SCAN, the best at each charge that the defect held. A relaxation stops, often at its first step in the second functional, once it is predicted to gain under 4 meV more in the first or 8 meV in the second, and that gain is counted. One that runs out of steps may have up to 50 meV left. The size correction (after Kumagai and Oba) uses a static permittivity of 10.7 to 11.0 by axis. Of two sites it is on the one that is lowest at a charge of +3, by 0.01 eV in PBEsol. Its other charges were started only there, and on another site its levels may differ.", "VASP then ran HSE06 on seven of the defect's structures and on the perfect cell, with the atoms held. Those are the states that were stable in r²SCAN or might become so, with any other spin that lay lowest in PBEsol but that neither of the two could hold, and the hybrid hasn't tested any other charge. The valence-band top is the perfect cell's highest level, moved by r²SCAN's step from its k-point to the true top, and the gap of 2.4 eV is HSE06's by our DFT code.", "As the Fermi level rises through the gap, the defect's charge goes from +1 to 0. (+1/0) lies 1.06 eV above the valence-band top and 1.33 eV below the conduction-band bottom. No negative state was found to be stable in the gap (though the crossing (0/−1) lies only 0.24 eV inside the conduction band).", "Counting from the valence-band top, the study from r²SCAN's energies, in the same gap, has (+1/0) at 1.03 eV.", "At a charge of +1, with four unpaired electrons and 96% of the atoms' spin on one Cr, it has 4 S at 2.34 to 2.48 Å, where Cu had 4 S at 2.29 to 2.34 Å. At a charge of 0, with five unpaired electrons and 93% of the atoms' spin on one Cr, it has 4 S at 2.37 to 2.45 Å, where Cu had 4 S at 2.29 to 2.34 Å.", "In HSE06 some of the charge is in a band at a charge of +3 and +2, so those are left out.", "The remaining notes are on the crystal's structure and ground state.", "The crystal's relaxation began in space group P3_2 with 24 atoms in the primitive cell, and ended within 0.03 Å of the higher symmetry of space group P3_221.", "An estimate puts this formula's other structure higher. It rests on a stored DFT result in ABINIT's r²SCAN, shifted by a fit to the scale of our DFT code's r²SCAN. Only the shift depends on a structure that a learned potential relaxed."]}, "run_times": {"this_property": ["Our DFT code, r²SCAN single point, 2 runs (24 atoms): 23 s (72 k-points) and 28 s (32 k-points) on 4 vCPUs.", "Our DFT code, HSE06 single point with band energies (24 atoms, 32 k-points, bands at 4 k-points): 4.4 min on 16 vCPUs (AMD EPYC).", "Our DFT code, r²SCAN single point with band energies (24 atoms, 50 k-points, bands at 4 k-points): 16 s on 16 vCPUs (AMD EPYC).", "Our DFT code, r²SCAN DFPT Γ-point phonons, permittivity and Born charges with their ground state (24 atoms, 36 k-points, further k-points of its own for the field's response): 4.0 min on 16 vCPUs (Intel Xeon).", "pydefect, finite-size charge corrections, 55 runs: 2 to 4 s each on 4 vCPUs, summing to 2.4 min.", "Its runs, timed or not, include those on the perfect crystal, and the semilocal search for the defect's structures."]}}